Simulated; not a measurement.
{"formula": "Ti2CoRhAs2", "space_group": "Pm", "property": "Bader charges", "method": {"name": "r²SCAN, with Bader's analysis of the density", "program": "our DFT code", "known_error": "In our tests on over 100 crystals, our DFT code's and VASP's mean charges of an element differed by 0.01 e in the median, and by about 0.3 e at most, in perchlorates, where our DFT code's match a calculation with all the electrons."}, "notes": ["Sites are numbered by element in the order of the structure's list, and are given only where an element's atoms differ by 0.05 e or more.", "A Bader charge is not an oxidation state: in a salt it's usually smaller, and in an alloy it also counts how the atoms share the space.", "Our own script averages the atoms' charges, and gives any maximum of the density on a bond between two like atoms of a non-metal or metalloid to those atoms.", "The remaining notes are on the crystal's structure and ground state.", "r²SCAN puts the magnetic metals Cr, Fe and Co too low in energy beside many of their compounds, so one that has been made can seem unstable, most of all where that element is among its competing phases."], "structure": {"cell": {"a": 7.015, "b": 4.027, "c": 13.42, "beta": 99.64}, "sites": [["Ti", "1a", 0, 0, 0], ["Ti", "1a", 0.2406, 0, 0.7489], ["Ti", "1a", 0.4881, 0, 0.4868], ["Ti", "1a", 0.7526, 0, 0.2481], ["Ti", "1b", 0.2358, 0.5, 0.246], ["Ti", "1b", 0.48, 0.5, 0.9934], ["Ti", "1b", 0.7389, 0.5, 0.7446], ["Ti", "1b", 0.9893, 0.5, 0.4869], ["Co", "1a", 0.0566, 0, 0.1851], ["Co", "1a", 0.2997, 0, 0.9334], ["Co", "1a", 0.8048, 0, 0.4281], ["Co", "1b", 0.3011, 0.5, 0.4268], ["Rh", "1a", 0.5505, 0, 0.6794], ["Rh", "1b", 0.052, 0.5, 0.681], ["Rh", "1b", 0.555, 0.5, 0.1831], ["Rh", "1b", 0.8036, 0.5, 0.9345], ["As", "1a", 0.1178, 0, 0.3683], ["As", "1a", 0.3564, 0, 0.1178], ["As", "1a", 0.6037, 0, 0.8719], ["As", "1a", 0.8619, 0, 0.6089], ["As", "1b", 0.1236, 0.5, 0.8731], ["As", "1b", 0.3599, 0.5, 0.6081], ["As", "1b", 0.6179, 0.5, 0.3731], ["As", "1b", 0.8788, 0.5, 0.1252]], "relaxed_in": "r²SCAN", "starting_structure": "a calculated one from the Open Quantum Materials Database"}, "values": {"mean_charges_e": {"Ti": 1.46, "Co": -0.61, "Rh": -0.96, "As": -0.68}, "charges_of_unlike_sites_e": {"Ti1": 1.46, "Ti2": 1.48, "Ti3": 1.46, "Ti4": 1.45, "Ti5": 1.44, "Ti6": 1.46, "Ti7": 1.49, "Ti8": 1.45, "As1": -0.82, "As2": -0.68, "As3": -0.62, "As4": -0.59, "As5": -0.69, "As6": -0.59, "As7": -0.75, "As8": -0.68}, "mean_basin_volumes_Å3": {"Ti": 10.2, "Co": 13.8, "Rh": 18.8, "As": 20.2}}, "ground_state": {"method": "r²SCAN", "program": "our DFT code", "energy_above_hull_meV_per_atom": 17, "magnetic_order": "none"}, "notes_on_the_results": {"notes": ["The remaining notes are on the crystal's structure and ground state.", "At its size, the gap in r²SCAN is typically 20 to 40% too narrow, by our tests, and can be under half the real one."]}, "run_times": {"this_property": ["Our DFT code, r²SCAN single point with Bader charges (24 atoms, 120 k-points): 83 s on 16 vCPUs (AMD EPYC)."]}}